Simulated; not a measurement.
{"formula": "CeCd3", "space_group": "Fm-3m", "property": "orbital make-up of the electronic states", "method": {"name": "r²SCAN, with Löwdin's projections of the states", "program": "our DFT code", "known_error": "In our tests on 61 crystals, our DFT code and VASP agreed within 0.05 eV on a centre and 1 point on a share nine times in ten, but another choice of orbitals often changes a share by 10 to 60% of itself, and typically moves a centre by 0.1 eV, or by 0.3 for an early metal's d and 0.7 for a metal's p."}, "notes": ["Our DFT code projects the states on free atoms' orbitals, made orthogonal by Löwdin's method, and our own script averages over energy, so counts and shares are approximate.", "A shell's centre is the mean energy of the middle 80% of its filled states, over all its element's atoms, and its marks are the means around their 10% and 90% points. Its count includes its share of the bonds, so a formally empty shell has one too.", "In our tests against measurement (in arXiv:1505.05245 and arXiv:2007.11150), r²SCAN put the d states of Zn and Cd 1.6 to 3.2 eV too high.", "Energies are from the Fermi level, and states are counted down to −12 eV, or −17 for Ce 5d and Cd 4d. A shell may have gaps between its marks, so its centre is a mean and needn't be a level. Weight in a distant band can pull a mark far out, and the centre too.", "Densities of states are of both spins, and are converged to about 5%, except beside narrow peaks and in dips. Those at the Fermi level are averaged over about 0.1 eV, so beside a steep edge they take in its tail.", "The rest of the states lies in shells that aren't named, such as most elements' outer s, or in no orbital, as between the atoms. Most metals' empty p shells aren't projected on, so their neighbours' counts and shares take in part of that weight.", "The d shell of Ce is wide enough to take in part of the neighbours' states, so its weight in the filled states and at the Fermi level can be too high.", "These states are calculated without spin–orbit coupling, which would split Ce 4f.", "The remaining notes are on the crystal's structure and ground state.", "r²SCAN leaves the 4f electron of trivalent Ce at the Fermi level, which can make an insulator a metal. A partly filled 4f shell has several states in r²SCAN, and a calculation can end in one that is up to 0.1 eV per atom above the lowest.", "r²SCAN can give a metal moments that are too large, or that the real one lacks, and can choose the wrong order."], "caution": "The crystal's structure or ground state is in some doubt; see the notes after the results.", "values": {"filled_shells": {"Ce 5d": {"electrons_per_atom": 3.2, "centre_eV": -2.04, "lower_mark_eV": -5.5, "upper_mark_eV": -0.5}, "Ce 4f": {"electrons_per_atom": 1.2, "centre_eV": -0.62, "lower_mark_eV": -1.2, "upper_mark_eV": -0.3}, "Cd 4d": {"electrons_per_atom": 9.9, "centre_eV": -9.23, "lower_mark_eV": -9.6, "upper_mark_eV": -8.8}}, "states_at_the_fermi_level_per_eV_per_atom": 0.47, "mean_states_per_eV_per_atom_in_ranges_from_the_fermi_level": {"−1.5 to 0 eV": 0.67, "−0.3 to 0 eV": 0.37, "0 to 0.3 eV": 0.77, "0 to 1.5 eV": 2.1}, "shares_at_the_fermi_level_percent": {"Ce 5d": 34, "Ce 4f": 32, "Cd 4d": 1, "the rest": 33}, "states_at_the_fermi_level_per_eV_per_atom_of_its_element": {"Ce 5d": 0.64, "Ce 4f": 0.59, "Cd 4d": 0.008}}, "structure": {"cell": {"a": 7.3}, "sites": [["Ce", "4a", 0, 0, 0], ["Cd", "4b", 0.5, 0.5, 0.5], ["Cd", "8c", 0.25, 0.25, 0.25]], "relaxed_in": "r²SCAN", "starting_structure": "a calculated one from the Materials Project"}, "ground_state": {"method": "r²SCAN", "program": "our DFT code", "energy_above_hull_meV_per_atom": 0, "magnetic_order": "antiferromagnetic", "kind_of_order_is_decided_in_this_method": false}, "notes_on_the_results": {"notes": ["Within 1.5 eV of the Fermi level the density of states, per eV and atom and averaged over about 0.1 eV, is highest (5.80) at +1.40 eV. Within 1.5 eV of the Fermi level it is lowest (0.32) at −0.25 eV.", "The remaining notes are on the crystal's structure and ground state.", "The magnetic order is undecided, since the lowest states are too close to rank with confidence."]}, "run_times": {"this_property": ["Our DFT code, r²SCAN single point with density of states (8 atoms, 245 k-points, 1,521-point k-mesh for the density of states, spin-polarised): 21 s on 16 vCPUs (AMD EPYC)."]}}